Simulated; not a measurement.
{"formula": "BaMg4Ag4", "space_group": "I4/m", "property": "orbital make-up of the electronic states", "method": {"name": "r²SCAN, with Löwdin's projections of the states", "program": "our DFT code", "known_error": "In our tests on 61 crystals, our DFT code and VASP agreed within 0.05 eV on a centre and 1 point on a share nine times in ten, but another choice of orbitals often changes a share by 10 to 60% of itself, and typically moves a centre by 0.1 eV, or by 0.3 for an early metal's d and 0.7 for a metal's p."}, "notes": ["Our DFT code projects the states on free atoms' orbitals, made orthogonal by Löwdin's method, and our own script averages over energy, so counts and shares are approximate.", "A shell's centre is the mean energy of the middle 80% of its filled states, over all its element's atoms, and its marks are the means around their 10% and 90% points. Its count includes its share of the bonds, so a formally empty shell has one too.", "Energies are from the Fermi level, and states are counted down to −12 eV, or −17 for Ba 5p. A shell may have gaps between its marks, so its centre is a mean and needn't be a level. Weight in a distant band can pull a mark far out, and the centre too.", "Densities of states are of both spins, and are converged to about 5%, except beside narrow peaks and in dips. Those at the Fermi level are averaged over about 0.1 eV, so beside a steep edge they take in its tail.", "The empty d shell of Ba is projected on for the shares, and not for the counts.", "The d shell of Ba is wide enough to take in part of the neighbours' states, so its weight at the Fermi level can be too high.", "These states are calculated without spin–orbit coupling, which would split Ba 5p."], "caution": "Some of these results are doubtful; see the notes after them.", "structure": {"cell": {"a": 9.552, "c": 4.937}, "sites": [["Ba", "2a", 0, 0, 0], ["Mg", "8h", 0.1162, 0.4015, 0], ["Ag", "8h", 0.2012, 0.6837, 0]], "relaxed_in": "r²SCAN", "starting_structure": "a calculated one from the Alexandria database"}, "values": {"filled_shells": {"Ba 5p": {"electrons_per_atom": 6.0, "centre_eV": -14.62, "lower_mark_eV": -14.7, "upper_mark_eV": -14.6}, "Ag 4d": {"electrons_per_atom": 9.9, "centre_eV": -5.09, "lower_mark_eV": -5.8, "upper_mark_eV": -4.5}}, "states_at_the_fermi_level_per_eV_per_atom": 0.43, "mean_states_per_eV_per_atom_in_ranges_from_the_fermi_level": {"−1.5 to 0 eV": 0.36, "−0.3 to 0 eV": 0.43, "0 to 0.3 eV": 0.42, "0 to 1.5 eV": 0.46}, "shares_at_the_fermi_level_percent": {"Ba 5d": 22, "Ag 4d": 3, "the rest": 76}, "states_at_the_fermi_level_per_eV_per_atom_of_its_element": {"Ba 5d": 0.84, "Ag 4d": 0.026}}, "ground_state": {"method": "r²SCAN", "program": "our DFT code", "energy_above_hull_meV_per_atom": 80, "magnetic_order": "none"}, "notes_on_the_results": {"notes": ["Within 1.5 eV of the Fermi level the density of states, per eV and atom and averaged over about 0.1 eV, is highest (0.65) at +1.15 eV. Within 1.5 eV of the Fermi level it is lowest (0.28) at the lower end of that range.", "The rest of the states lies in shells that aren't named, such as most elements' outer s, or in no orbital, as between the atoms. At the Fermi level it is so large that the named shells are a poor description. Most metals' empty p shells aren't projected on, so their neighbours' counts and shares take in part of that weight."]}, "run_times": {"this_property": ["Our DFT code, r²SCAN single point with density of states, 2 runs (9 atoms, 8×8×8 k-mesh, 15×15×15 k-mesh for the density of states): 32 to 61 s each on 16 vCPUs (AMD EPYC).", "Of these, the runs added for the analysis of the shells (methods run: r²SCAN) used 8.5 vCPU-minutes.", "Of these, the runs added for the analysis of the Fermi level (methods run: r²SCAN) used 16 vCPU-minutes.", "A calculation may also rest on runs that weren't added for it."]}}